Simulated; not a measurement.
{"title": "Selective deposition: HfCl₄ [hafnium tetrachloride] on a layer of the inhibitor EtI [iodoethane] on amorphous HfO₂ with 6.7 OH per nm²", "layer": {"each_molecule_binds_by": "EtI → C₂H₅* + I*", "molecules_in_the_full_cell": 2, "molecules_per_nm2": 1.7, "note": "The layer is taken as given here, whether or not it would form and last at a process's temperature."}, "notation": "A star marks what is bound to the surface, and an inhibitor's group is written as its formula in square brackets.", "series": [{"series": "Selective deposition: HfCl₄ [hafnium tetrachloride] on a layer of EtI [iodoethane] on each surface", "what_changes": "the surface"}, {"series": "Selective deposition: each precursor on a layer of EtI [iodoethane] on amorphous HfO₂ with 6.7 OH per nm²", "what_changes": "the precursor"}, {"series": "Selective deposition: HfCl₄ [hafnium tetrachloride] on a layer of each inhibitor on amorphous HfO₂ with 6.7 OH per nm²", "what_changes": "the inhibitor"}], "method": {"slab": "The slab was cut from a glass that the learned potential PET-MAD-S 1.6 quenched from the melt, and that r²SCAN+rVV10 relaxed to zero stress. Its lower part is held, and carries three split water molecules. That potential placed the water, and annealed the slab, and r²SCAN+rVV10 then chose among several forms. Learned potentials proposed the layer's packing. For this record DFT relaxed all but the 49 held atoms of the slab's 121 (Hf₂₈C₄H₂₄O₆₃I₂), in a periodic cell of 11.05 by 10.82 Å at 92° (1.19 nm²) that is 30 Å high. Those atoms and that height are the full layer's.", "dft": "Plane-wave PAW DFT, with a cutoff of 540 eV (around which the plane waves fade out), the Γ point alone, Gaussian smearing of 0.01 eV and a dipole correction. Each gas is one molecule in a box, at the same cutoff. Structures were converged on r²SCAN+rVV10's own forces, to 0.05 eV/Å, or at worst 0.1, unless a doubt says otherwise, by our optimiser, in which a learned potential only chooses the next point. Each energy is then a single point with a search for lower electronic states, magnetic ones included. The values in HSE06-D3(BJ), optB88-vdW, rev-vdW-DF2 and ωB97M-V are such single points on r²SCAN+rVV10's structures, and not those methods' own minima or saddles.", "search": "The structures were proposed by the potential PET-MAD (PET-MAD-S 1.6, learned from r²SCAN without spin), with D3(BJ) added. For binding, the whole precursor was dropped on the layer from up to 32 starts, and the lowest were briefly annealed with the layer. A reaction's own start counts as bound too, unless the potential's way in to it has a hump that would hinder it. A lower start behind such a hump is noted, or listed as a reaction if it binds by over 1.8 eV. Each search's energies count from the lowest, in DFT, of a few forms of the layer alone, among them any lower one that it had itself made. These reactions were searched, unless a note says otherwise: the sort that is fastest on the clean face and up to two others, at the roomiest places that the layer leaves, and the likeliest of a few sorts of attack on the inhibitor. For each, the precursor was lowered into the layer from up to 32 starts, held with its bonds half made, and annealed. The lowest structures were climbed to saddles, or scanned along those bonds. Where the top was low, the precursor was also drawn back out by stages, to look for a higher point on its way in. DFT then converged the best path's top and its products, but didn't follow the path between them. A saddle has a negative curvature in DFT along the reacting bonds, and may have soft unstable motions besides. Where none was reached, the top is a structure that springs held, without the springs' energy, which can lie above or below the true saddle. Where the way in has a top too, the values are for the one whose free energy at 500 K is estimated to be higher, and each rate takes whichever is higher by its own method and temperature. A second learned potential also annealed some of the best structures, and its structure is used where DFT found that clearly lower. A lower pose or path, or another reaction altogether, may exist.", "warnings": "The optimiser's points go through the program's interface for dynamics, which can warn of a trajectory's energy whenever the search jumps to an unrelated structure. A real change of electronic state at a given structure shows against its single point, and is then listed as a doubt.", "states": "All of these are r²SCAN+rVV10's, unless a key names another method. An atom's number is its place in the cell, and a bonded neighbour is any atom within about 1.3 times the sum of the covalent radii, which at a saddle can be a mere contact. Energies count from the surface before the step, with any arriving gas far away. A slab's gap and edges are those of the whole thin slab at its k-points, surface states and underside included, so they aren't the material's own. The dipole is the whole cell's, and is positive where its positive end is on top. The room above a site is the mean distance to the inhibitors' nearest heavy atom from points 1.5, 3 and 4.5 Å above it, each counted up to 6 Å. Positions are those of the precursor and the atoms that hold it, with the vacuum along +z.", "rates": "Rates are by transition-state theory, from each named method's energies on r²SCAN+rVV10's structures, with a value for each temperature. The spread is the range of the methods' logarithms. rev-vdW-DF2 and optB88-vdW are close kin, so their agreement shows little. Gases are ideal, with their translation, rigid rotation, symmetry number and spin. Calculated vibrations are r²SCAN+rVV10's harmonic ones, of the whole molecule and of the surface's light atoms that it engages. A small imaginary one counts as real, and any under 50 cm⁻¹ is raised to that. Vibrations from the clean face are r²SCAN+rVV10's harmonic ones for the same sort of state without the inhibitor, so they leave out any entropy that crowding takes. Estimated vibrations come from a rule of ours, which turns a gas's rigid motions into soft vibrations and is fitted to calculated ones, so their prefactors are only typical ones. On 919 calculated states, most of them outside that fit, it misses the free energy's thermal part by 12% on average (about 13-fold in a rate at 280 °C), and by far more with bulky ligands, so it's shifted to match a like calculated state where there is one. Every site is taken to cover 0.2 nm², to match the calculated one, to ignore its neighbours and to trap each molecule that strikes it while it's empty. Desorption follows from that by detailed balance. “At once” marks a constant over kT/h, about 10¹³ s⁻¹, where this theory fails and no spread is given. A reaction's rate is how fast an unreacted site is converted for good, if that were its only reaction. A product can fall back until its by-product leaves, or until a further step uses it up, which is assumed to take a second. Only the time that a site spends unreacted is counted, so a rate can exceed that step's. The rate includes the wait for a molecule, so it can't exceed the collisions, and methods that all reach that limit may still differ on the barrier. Tunnelling, other conformers and a weakly bound molecule's free gliding are left out, so the spread isn't the whole error. These are single steps on an ideal face, and not rates of growth."}, "known_errors": ["This method's transition states missed our check against measurements: r²SCAN+rVV10 put 18 of 19, mostly of small molecules on silicon and metals, lower against the gas than experiments do, and was off by 0.38 eV on average (76% of their mean size, or 3.7 decades in a rate at 250 °C), and rev-vdW-DF2 by 0.30 eV (59%). A second check judged r²SCAN+rVV10's mean errors by pass marks that we fixed beforehand. Its measurements are mostly of small molecules, and its desorptions mostly of weakly bound ones, near 200 K. The 55 free-energy barriers to desorption from metals were 22% off, mostly too high, which passes, but is no better than guessing one value for all (rev-vdW-DF2 was 30% off, mostly too low, and misses). Without Au and Ag r²SCAN+rVV10's error is 32%, which would miss. The 31 on bare oxides and graphite were 18% off, which passes (rev-vdW-DF2 was 29% off, and misses). The 20 prefactors of desorption were 1.5 decades off, mostly too high, which only just passes, but is no better than guessing one value for all. The 16 free-energy barriers to a first reaction on metals were 26% off, mostly too low, which misses (rev-vdW-DF2 was 26% off, mostly too low, and misses). The 14 free-energy barriers to a layer's decomposition on metals were 51% off, mostly too high, which misses, and is no better than guessing one value for all (rev-vdW-DF2 was 50% off, and misses). The worst was four times too high, in a perfect layer that left its fragments no free site, and 3 more layers gave no value. The 10 chances that a precursor reacts at a collision were 4.2 decades off, too high in 8, which misses, and is no better than guessing one value for all (rev-vdW-DF2 was 4.0 decades off, too high in 8, and misses). About half of those references are our estimates from the dose that saturates a face, whereas the calculation is for its best site. The 12 chances that H₂ or CH₄ reacts at a collision with a metal were 1.6 decades off, too high in 12, which passes (rev-vdW-DF2 was 1.0 decades off, too high in 10, and passes). The 43 full layers' densities were 27% off, which misses. On metals the outcome was right for 42 of 43 molecules that react on heating, and 18 of 27 that leave whole, which misses. Another 5 of its slowest cases hadn't ended. No rate was checked for a precursor of Mo, Ru or Hf, on a native oxide, or for any precursor on a layer.", "The layer is one packing in a small periodic cell, on an ideal slab, and a missing molecule repeats in every cell. A real layer has a range of gaps, and boundaries and dirt, and can spread aside to make room. A co-reactant can also change it, as by hydrolysing a silane's remaining ligands. So these numbers don't say whether a real film grows. No barrier in a layer has been checked against a measurement.", "Forty cases on layers were searched again, from another seed and with twice the effort. In r²SCAN+rVV10, 76 bound states moved by 0.06 eV on average (5% of the binding), and three were lower by 0.2 to 0.9 eV. 126 reactions' tops moved by 0.15 eV (13% of their mean distance from the gas's level): 12 were lower by 0.2 to 1.3 eV, and 14 higher by 0.2 to 1.0. So the fastest rate at 250 °C moved over a hundredfold on 17 of 75 faces. Both searches share their potentials and their rules for sites, and can miss the same path.", "Outside the rates, energies are electronic ones, extrapolated to no smearing, with no zero-point, thermal or entropy terms and no spin–orbit coupling. They hold for this slab and coverage, and the slab's size wasn't varied for this case.", "These are calculated steps on ideal slabs, and no forecast of whether or where a film grows, even where the methods agree. A rule that we built on such steps called 22 of 50 published cases of selective deposition rightly (44%), where always saying “no selectivity” gets 25."], "doubts": ["This is one patch of 1.2 nm² of one glass, whose sites differ from each other and from other patches'."], "on_the_full_layer": {"the_layer_alone": {"room_above_the_roomiest_site_Å": 4.1, "gap_eV": {"r²SCAN+rVV10": 3.75, "HSE06-D3(BJ)": 4.54}, "band_edges_from_the_vacuum_eV": {"r²SCAN+rVV10": {"highest_filled": -6.0, "lowest_empty": -2.25}, "HSE06-D3(BJ)": {"highest_filled": -6.38, "lowest_empty": -1.84}}, "dipole_e_Å": -0.1}, "binding": {"value": {"quantity": "adsorption energy of the whole precursor, which is negative where it binds", "eV": {"r²SCAN+rVV10": -1.74, "HSE06-D3(BJ)": -1.91, "optB88-vdW": -1.65, "rev-vdW-DF2": -1.39, "ωB97M-V": -1.9}, "agreement": "The slab's 5 methods with dispersion agree on the sign, and span 0.52 eV, or 30% of r²SCAN+rVV10's value."}, "held_by": "bonding of its Hf to the face's O, bonding of its Cl to the face's Hf and bonding of its Hf to an inhibitor's I", "shortest_distances_Å": {"its Hf to an inhibitor's I": 3.1, "its Cl to the face's Hf": 2.59, "its Hf to the face's O": 2.09}, "height_of_its_Hf_above_the_undisturbed_layer's_highest_heavy_atom_Å": -0.6, "bader_charge_of_the_bound_molecule_e": -0.15, "changes_among_the_surface's_own_bonds": "Hf73–O77 parted"}, "reactions": [{"sort": "exchange of its Cl with the face's O–H", "equation": "O–H* + HfCl₄ → O–HfCl₃* + HCl", "outcome": "DFT converged a saddle, which in the learned potential leads from the whole precursor to the products. On the way in between the inhibitors, the potential found no hump that lay above both its own top of the reaction and a level 1.1 eV under the gas.", "values": [{"quantity": "energy of the saddle, from the layer and the gas apart", "eV": {"r²SCAN+rVV10": -0.54, "HSE06-D3(BJ)": -0.63, "optB88-vdW": -0.58, "rev-vdW-DF2": -0.38, "ωB97M-V": -0.6}, "agreement": "The slab's 5 methods with dispersion agree on the sign, and span 0.25 eV, or 46% of r²SCAN+rVV10's value."}, {"quantity": "barrier, from the bound precursor to the saddle", "eV": {"r²SCAN+rVV10": 1.2, "HSE06-D3(BJ)": 1.28, "optB88-vdW": 1.07, "rev-vdW-DF2": 1.0, "ωB97M-V": 1.31}, "agreement": "The slab's 5 methods with dispersion span 0.31 eV, or 26% of r²SCAN+rVV10's value."}, {"quantity": "that top less the same reaction's on the clean face, each from its own reactants apart, in its own cell and at its own best site, which needn't be the same one", "eV": {"r²SCAN+rVV10": 1.11, "HSE06-D3(BJ)": 1.14, "optB88-vdW": 0.91, "rev-vdW-DF2": 0.93, "ωB97M-V": 1.0}, "agreement": "The slab's 5 methods with dispersion agree on the sign, and span 0.23 eV, or 21% of r²SCAN+rVV10's value."}, {"quantity": "reaction energy with all the products on the surface, from the layer and the gas apart", "eV": {"r²SCAN+rVV10": -0.72, "HSE06-D3(BJ)": -0.83, "optB88-vdW": -0.79, "rev-vdW-DF2": -0.57, "ωB97M-V": -0.85}, "agreement": "The slab's 5 methods with dispersion agree on the sign, and span 0.28 eV, or 39% of r²SCAN+rVV10's value."}, {"quantity": "reaction energy with its last product in the gas, from the layer and the gas apart", "eV": {"r²SCAN+rVV10": -0.54, "HSE06-D3(BJ)": -0.72, "optB88-vdW": -0.59, "rev-vdW-DF2": -0.43, "ωB97M-V": -0.65}, "agreement": "The slab's 5 methods with dispersion agree on the sign, and span 0.29 eV, or 54% of r²SCAN+rVV10's value."}], "states": [{"state": "the reaction's top", "energy_eV": -0.54, "lengths_Å": {"H104–Cl124": 1.36, "Hf122–O103": 2.05, "O103–H104": 1.59, "Hf122–Cl124": 2.77}, "height_of_its_Hf_above_the_undisturbed_layer's_highest_heavy_atom_Å": 0.7, "bonded_neighbours_Å": {"O103": "Hf122 2.05, Hf55 2.06", "H104": "Cl124 1.36", "Hf122": "O103 2.05, Cl123 2.34, Cl125 2.35, Cl126 2.39, Cl124 2.77, I113 3.03", "Cl124": "H104 1.36, Hf122 2.77"}, "bader_charges_e": {"O103": -1.31, "H104": 0.42, "Hf122": 2.47, "Cl124": -0.45}, "gap_eV": {"r²SCAN+rVV10": 3.54, "HSE06-D3(BJ)": 4.29}, "dipole_e_Å": -0.74}, {"state": "the products on the surface", "energy_eV": -0.72, "lengths_Å": {"H104–Cl124": 1.31, "Hf122–O103": 1.98, "O103–H104": 3.16, "Hf122–Cl124": 2.94}, "height_of_its_Hf_above_the_undisturbed_layer's_highest_heavy_atom_Å": 0.7, "bonded_neighbours_Å": {"O103": "Hf122 1.98, Hf55 2.02", "H104": "Cl124 1.31", "Hf122": "O103 1.98, Cl123 2.35, Cl125 2.37, Cl126 2.39, Cl124 2.94, I113 3.04", "Cl124": "H104 1.31, Hf122 2.94"}, "bader_charges_e": {"O103": -1.3, "H104": 0.32, "Hf122": 2.48, "Cl124": -0.34}, "gap_eV": {"r²SCAN+rVV10": 3.85, "HSE06-D3(BJ)": 4.63}, "dipole_e_Å": -0.81}, {"state": "the surface without what leaves", "energy_eV": -0.54, "lengths_Å": {"Hf122–O103": 1.92}, "height_of_its_Hf_above_the_undisturbed_layer's_highest_heavy_atom_Å": 0.2, "bonded_neighbours_Å": {"O103": "Hf122 1.92, Hf55 2.04", "Hf122": "O103 1.92, Cl125 2.32, Cl123 2.40, Cl126 2.40, I113 2.98"}, "bader_charges_e": {"O103": -1.28, "Hf122": 2.45}, "gap_eV": {"r²SCAN+rVV10": 3.58, "HSE06-D3(BJ)": 4.31}, "dipole_e_Å": -0.47}], "positions_Å": {"the reaction's top": "Hf55 4.21 4.92 17.13; O103 5.33 5.79 18.62; H104 6.06 4.60 19.39; I113 2.42 4.58 19.63; Hf122 4.73 6.32 20.52; Cl123 6.63 7.51 21.20; Cl124 6.26 4.01 20.60; Cl125 3.96 5.78 22.67; Cl126 3.49 8.27 19.90"}}, {"sort": "scission of its Hf–Cl bond", "equation": "HfCl₄ → HfCl₃* + Cl*"}, {"sort": "an attack at the I that anchors the inhibitor, with a ligand going to the face's Hf", "equation": "[I]* + HfCl₄ → Cl* + [I]HfCl₃", "outcome": "Its products lie above any top that was found, so it rises to them.", "doubts": ["Some of these results are doubtful; see the notes after them."], "values": [{"quantity": "reaction energy with its last product in the gas, from the layer and the gas apart", "eV": {"r²SCAN+rVV10": 0.39, "HSE06-D3(BJ)": 0.5, "optB88-vdW": 0.37, "rev-vdW-DF2": 0.34, "ωB97M-V": 0.47}, "agreement": "The slab's 5 methods with dispersion agree on the sign, and span 0.16 eV, or 41% of r²SCAN+rVV10's value."}], "states": [{"state": "the surface without what leaves", "energy_eV": 0.39, "lengths_Å": {"Cl123–Hf73": 2.55}, "bonded_neighbours_Å": {"Hf73": "O59 2.04, O63 2.05, O76 2.10, O77 2.14, O66 2.16, O67 2.65, Cl123 2.55", "Cl123": "Hf73 2.55"}, "bader_charges_e": {"Hf73": 2.7, "Cl123": -0.77}, "gap_eV": {"r²SCAN+rVV10": 4.17, "HSE06-D3(BJ)": 5.0}, "dipole_e_Å": 0.02}], "notes_on_the_results": {"doubts": ["The surface without what leaves was built afresh from the undisturbed layer, which gave a lower form than the search's own. No path to that form was searched."]}}], "rates": {"celsius": [150, 250, 350], "gas_pressure_Pa": 10, "log10_collisions_with_a_site_per_second": [4.2, 4.1, 4.1], "the_whole_molecule": {"vibrations": "estimated", "entropy_of_adsorption_J_per_mol_K_at_250_C_and_1_bar": -197, "desorption": {"log10_prefactor_per_second_at_250_C": 18.2, "arrhenius_activation_energy_eV_at_250_C": {"r²SCAN+rVV10": 1.73, "rev-vdW-DF2": 1.37, "optB88-vdW": 1.63, "HSE06-D3(BJ)": 1.89, "ωB97M-V": 1.89}, "log10_rate_constant_per_second": {"r²SCAN+rVV10": [-2.4, 1.6, 4.2], "rev-vdW-DF2": [1.9, 5.0, 7.1], "optB88-vdW": [-1.3, 2.5, 5.0], "HSE06-D3(BJ)": [-4.3, 0.0, 2.9], "ωB97M-V": [-4.3, 0.0, 2.9], "spread": [6.2, 5.0, 4.2]}}, "log10_share_of_sites_taken_if_it_did_not_react": {"r²SCAN+rVV10": [0.0, 0.0, -0.4], "rev-vdW-DF2": [0.0, -0.9, -3.0], "optB88-vdW": [0.0, 0.0, -1.0], "HSE06-D3(BJ)": [0.0, 0.0, 0.0], "ωB97M-V": [0.0, 0.0, 0.0], "spread": [0.0, 0.9, 3.0]}}, "reactions": [{"equation": "O–H* + HfCl₄ → O–HfCl₃* + HCl", "vibrations": "from the clean face and estimated", "over_its_transition_state_from_the_bound_molecule": {"log10_prefactor_per_second_at_250_C": 13.1, "arrhenius_activation_energy_eV_at_250_C": {"r²SCAN+rVV10": 1.19, "rev-vdW-DF2": 0.99, "optB88-vdW": 1.06, "HSE06-D3(BJ)": 1.27, "ωB97M-V": 1.3}, "log10_rate_constant_per_second": {"r²SCAN+rVV10": [-1.1, 1.6, 3.5], "rev-vdW-DF2": [1.3, 3.5, 5.1], "optB88-vdW": [0.5, 2.9, 4.5], "HSE06-D3(BJ)": [-2.1, 0.8, 2.8], "ωB97M-V": [-2.3, 0.6, 2.6], "spread": [3.6, 2.9, 2.5]}}, "log10_reverse_rate_constant_per_second": {"r²SCAN+rVV10": [9.8, 10.1, 10.3], "rev-vdW-DF2": [9.7, 10.0, 10.3], "optB88-vdW": [9.5, 9.9, 10.1], "HSE06-D3(BJ)": [9.5, 9.9, 10.1], "ωB97M-V": [9.0, 9.5, 9.8], "spread": [0.8, 0.6, 0.5]}, "desorption_of_its_by_product": "at once", "log10_chance_that_a_colliding_molecule_reacts_before_it_leaves": {"r²SCAN+rVV10": [0.0, -0.3, -0.8], "rev-vdW-DF2": [-0.7, -1.5, -2.0], "optB88-vdW": [0.0, -0.1, -0.6], "HSE06-D3(BJ)": [0.0, -0.1, -0.3], "ωB97M-V": [0.0, -0.1, -0.5], "spread": [0.7, 1.4, 1.7]}, "log10_rate_per_site_per_second_if_it_were_the_only_reaction": {"r²SCAN+rVV10": [-1.1, 1.6, 3.0], "rev-vdW-DF2": [1.3, 2.6, 2.0], "optB88-vdW": [0.5, 2.9, 3.5], "HSE06-D3(BJ)": [-2.1, 0.8, 2.8], "ωB97M-V": [-2.3, 0.6, 2.6], "spread": [3.6, 2.3, 1.5]}}, {"equation": "HfCl₄ → HfCl₃* + Cl*"}, {"equation": "[I]* + HfCl₄ → Cl* + [I]HfCl₃, where the inhibitor's group is in square brackets", "note": "Its energy rises all the way to its products, with no transition state.", "vibrations": "estimated", "log10_rate_per_site_per_second_if_it_were_the_only_reaction": {"r²SCAN+rVV10": [-6.3, -1.4, 1.4], "rev-vdW-DF2": [-1.5, 1.5, 2.0], "optB88-vdW": [-4.9, -0.3, 1.8], "HSE06-D3(BJ)": [-9.5, -4.1, -0.4], "ωB97M-V": [-9.2, -3.8, -0.2], "spread": [8.0, 5.6, 2.4]}}]}}, "on_the_layer_with_one_molecule_missing": {"the_layer_alone": {"room_above_the_roomiest_site_Å": 4.8, "gap_eV": {"r²SCAN+rVV10": 4.2, "HSE06-D3(BJ)": 4.97}, "band_edges_from_the_vacuum_eV": {"r²SCAN+rVV10": {"highest_filled": -6.17, "lowest_empty": -1.98}, "HSE06-D3(BJ)": {"highest_filled": -6.6, "lowest_empty": -1.62}}, "dipole_e_Å": 0.09}, "binding": {"doubts": ["Some of these results are doubtful; see the notes after them."], "value": {"quantity": "adsorption energy of the whole precursor, which is negative where it binds", "eV": {"r²SCAN+rVV10": -2.5, "HSE06-D3(BJ)": -2.72, "optB88-vdW": -2.33, "rev-vdW-DF2": -2.06, "ωB97M-V": -2.66}, "agreement": "The slab's 5 methods with dispersion agree on the sign, and span 0.66 eV, or 26% of r²SCAN+rVV10's value."}, "held_by": "bonding of its Hf to the face's O, bonding of its Cl to the face's Hf and hydrogen bonding of its Cl to the face's H", "shortest_distances_Å": {"its Cl to the face's Hf": 2.71, "its Hf to the face's O": 1.97}, "height_of_its_Hf_above_the_undisturbed_layer's_highest_heavy_atom_Å": -2.0, "bader_charge_of_the_bound_molecule_e": -0.19, "changes_among_the_surface's_own_bonds": "O77–H99 formed, and Hf52–O66, O72–H99 and Hf74–O77 parted", "notes_on_the_results": {"doubts": ["A proton of the surface has already moved in the bound state, from which no path was searched, so a barrier from it is an upper limit, and a rate that waits on it a lower one."]}}, "reactions": [{"sort": "exchange of its Cl with the face's O–H", "equation": "O–H* + HfCl₄ → O–HfCl₃* + HCl", "outcome": "DFT converged a saddle, which in the learned potential leads from the whole precursor to the products. On the way in between the inhibitors, the potential found no hump that lay above both its own top of the reaction and a level 1.1 eV under the gas.", "values": [{"quantity": "energy of the saddle, from the layer and the gas apart", "eV": {"r²SCAN+rVV10": -0.97, "HSE06-D3(BJ)": -1.18, "optB88-vdW": -0.89, "rev-vdW-DF2": -0.67, "ωB97M-V": -0.99}, "agreement": "The slab's 5 methods with dispersion agree on the sign, and span 0.51 eV, or 53% of r²SCAN+rVV10's value."}, {"quantity": "barrier, from the bound precursor to the saddle", "eV": {"r²SCAN+rVV10": 1.53, "HSE06-D3(BJ)": 1.54, "optB88-vdW": 1.44, "rev-vdW-DF2": 1.39, "ωB97M-V": 1.67}, "agreement": "The slab's 5 methods with dispersion span 0.28 eV, or 18% of r²SCAN+rVV10's value."}, {"quantity": "that top less the same reaction's on the clean face, each from its own reactants apart, in its own cell and at its own best site, which needn't be the same one", "eV": {"r²SCAN+rVV10": 0.68, "HSE06-D3(BJ)": 0.59, "optB88-vdW": 0.6, "rev-vdW-DF2": 0.65, "ωB97M-V": 0.61}, "agreement": "The slab's 5 methods with dispersion agree on the sign, and span 0.09 eV, or 13% of r²SCAN+rVV10's value."}, {"quantity": "reaction energy with all the products on the surface, from the layer and the gas apart", "eV": {"r²SCAN+rVV10": -1.62, "HSE06-D3(BJ)": -1.91, "optB88-vdW": -1.55, "rev-vdW-DF2": -1.28, "ωB97M-V": -1.73}, "agreement": "The slab's 5 methods with dispersion agree on the sign, and span 0.63 eV, or 39% of r²SCAN+rVV10's value."}, {"quantity": "reaction energy with its last product in the gas, from the layer and the gas apart", "eV": {"r²SCAN+rVV10": -1.01, "HSE06-D3(BJ)": -1.28, "optB88-vdW": -0.92, "rev-vdW-DF2": -0.73, "ωB97M-V": -1.19}, "agreement": "The slab's 5 methods with dispersion agree on the sign, and span 0.55 eV, or 54% of r²SCAN+rVV10's value."}], "states": [{"state": "the reaction's top", "energy_eV": -0.97, "lengths_Å": {"H105–Cl117": 1.38, "Hf114–O72": 2.01, "O77–H105": 1.45, "H99–O77": 0.97, "Hf114–Cl117": 2.9, "O72–H99": 4.32}, "height_of_its_Hf_above_the_undisturbed_layer's_highest_heavy_atom_Å": -1.9, "other_changes_among_the_surface's_own_bonds": "Hf52–O66 and Hf74–O77 parted", "bonded_neighbours_Å": {"O72": "Hf114 2.01, Hf55 2.06, Hf74 2.26", "O77": "H99 0.97, Hf73 2.15, Hf114 2.51", "H99": "O77 0.97", "H105": "Cl117 1.38", "Hf114": "O72 2.01, O66 2.20, O77 2.51, Cl115 2.41, Cl118 2.42, Cl116 2.47, Cl117 2.90", "Cl117": "H105 1.38, Hf114 2.90"}, "bader_charges_e": {"O72": -1.31, "O77": -1.27, "H99": 0.59, "H105": 0.46, "Hf114": 2.56, "Cl117": -0.49}, "gap_eV": {"r²SCAN+rVV10": 3.48, "HSE06-D3(BJ)": 4.26}, "dipole_e_Å": -0.68}, {"state": "the products on the surface", "energy_eV": -1.62, "lengths_Å": {"H105–Cl117": 1.35, "Hf114–O72": 1.99, "O77–H105": 2.81, "H99–O77": 0.97, "Hf114–Cl117": 4.7, "O72–H99": 4.65}, "height_of_its_Hf_above_the_undisturbed_layer's_highest_heavy_atom_Å": -2.1, "other_changes_among_the_surface's_own_bonds": "Hf52–O66 and Hf74–O77 parted", "bonded_neighbours_Å": {"O72": "Hf114 1.99, Hf55 2.04, Hf74 2.29", "O77": "H99 0.97, Hf114 2.14, Hf73 2.15", "H99": "O77 0.97", "H105": "Cl117 1.35", "Hf114": "O72 1.99, O77 2.14, O66 2.22, Cl115 2.37, Cl118 2.44, Cl116 2.54", "Cl117": "H105 1.35"}, "bader_charges_e": {"O72": -1.32, "O77": -1.31, "H99": 0.61, "H105": 0.42, "Hf114": 2.59, "Cl117": -0.45}, "gap_eV": {"r²SCAN+rVV10": 3.49, "HSE06-D3(BJ)": 4.29}, "dipole_e_Å": -0.67}, {"state": "the surface without what leaves", "energy_eV": -1.01, "lengths_Å": {"Hf114–O72": 1.99, "H99–O77": 0.96, "O72–H99": 4.68}, "height_of_its_Hf_above_the_undisturbed_layer's_highest_heavy_atom_Å": -2.1, "other_changes_among_the_surface's_own_bonds": "Hf52–O66 and Hf74–O77 parted", "bonded_neighbours_Å": {"O72": "Hf114 1.99, Hf55 2.04, Hf74 2.29", "O77": "H99 0.96, Hf114 2.15, Hf73 2.16", "H99": "O77 0.96", "Hf114": "O72 1.99, O77 2.15, O66 2.19, Cl115 2.38, Cl118 2.44, Cl116 2.53"}, "bader_charges_e": {"O72": -1.32, "O77": -1.29, "H99": 0.6, "Hf114": 2.6}, "gap_eV": {"r²SCAN+rVV10": 3.6, "HSE06-D3(BJ)": 4.39}, "dipole_e_Å": -0.54}], "positions_Å": {"the reaction's top": "Hf55 4.20 4.93 17.11; O66 6.49 1.47 15.87; O72 5.45 3.29 17.15; Hf73 7.96 0.09 15.27; Hf74 4.44 1.56 16.09; O77 7.77 -0.13 17.40; H99 7.04 -0.68 17.71; H105 8.42 0.09 18.67; Hf114 6.96 2.20 17.89; Cl115 7.01 3.74 19.74; Cl116 5.13 0.72 18.67; Cl117 8.50 0.76 19.88; Cl118 9.19 2.74 17.14"}}, {"sort": "scission of its Hf–Cl bond", "equation": "HfCl₄ → HfCl₃* + Cl*", "outcome": "DFT converged a saddle, which in the learned potential leads from the whole precursor to the products. On the way in between the inhibitors, the potential found no hump that lay above both its own top of the reaction and a level 1.1 eV under the gas.", "values": [{"quantity": "energy of the saddle, from the layer and the gas apart", "eV": {"r²SCAN+rVV10": -1.26, "HSE06-D3(BJ)": -1.45, "optB88-vdW": -1.18, "rev-vdW-DF2": -0.94, "ωB97M-V": -1.3}, "agreement": "The slab's 5 methods with dispersion agree on the sign, and span 0.51 eV, or 40% of r²SCAN+rVV10's value."}, {"quantity": "barrier, from the bound precursor to the saddle", "eV": {"r²SCAN+rVV10": 1.24, "HSE06-D3(BJ)": 1.27, "optB88-vdW": 1.16, "rev-vdW-DF2": 1.12, "ωB97M-V": 1.37}, "agreement": "The slab's 5 methods with dispersion span 0.25 eV, or 20% of r²SCAN+rVV10's value."}, {"quantity": "that top less the same reaction's on the clean face, each from its own reactants apart, in its own cell and at its own best site, which needn't be the same one", "eV": {"r²SCAN+rVV10": 1.02, "HSE06-D3(BJ)": 0.92, "optB88-vdW": 0.82, "rev-vdW-DF2": 0.82, "ωB97M-V": 1.25}, "agreement": "The slab's 5 methods with dispersion agree on the sign, and span 0.43 eV, or 42% of r²SCAN+rVV10's value."}, {"quantity": "reaction energy with all the products on the surface, from the layer and the gas apart", "eV": {"r²SCAN+rVV10": -1.37, "HSE06-D3(BJ)": -1.57, "optB88-vdW": -1.29, "rev-vdW-DF2": -1.04, "ωB97M-V": -1.41}, "agreement": "The slab's 5 methods with dispersion agree on the sign, and span 0.53 eV, or 39% of r²SCAN+rVV10's value."}], "states": [{"state": "the reaction's top", "energy_eV": -1.26, "lengths_Å": {"Hf114–O72": 2.09, "Cl115–Hf73": 2.54, "Hf114–Cl115": 3.33}, "height_of_its_Hf_above_the_undisturbed_layer's_highest_heavy_atom_Å": -1.1, "other_changes_among_the_surface's_own_bonds": "Hf55–O72 parted", "bonded_neighbours_Å": {"O72": "H99 0.99, Hf114 2.09, Hf74 2.16", "Hf73": "O59 2.03, O63 2.05, O76 2.06, O66 2.26, O77 2.27, O67 2.41, Cl115 2.54", "Hf114": "O72 2.09, O77 2.19, Cl118 2.30, Cl116 2.36, Cl117 2.40", "Cl115": "Hf73 2.54"}, "bader_charges_e": {"O72": -1.31, "Hf73": 2.7, "Hf114": 2.54, "Cl115": -0.72}, "gap_eV": {"r²SCAN+rVV10": 3.82, "HSE06-D3(BJ)": 4.64}, "dipole_e_Å": -0.5}, {"state": "the products on the surface", "energy_eV": -1.37, "lengths_Å": {"Hf114–O72": 2.1, "Cl115–Hf73": 2.5, "Hf114–Cl115": 3.9}, "height_of_its_Hf_above_the_undisturbed_layer's_highest_heavy_atom_Å": -1.2, "other_changes_among_the_surface's_own_bonds": "Hf55–O72 parted", "bonded_neighbours_Å": {"O72": "H99 0.99, Hf114 2.10, Hf74 2.14", "Hf73": "O59 2.05, O76 2.06, O63 2.06, O66 2.25, O77 2.27, O67 2.46, Cl115 2.50", "Hf114": "O72 2.10, O77 2.24, O82 2.34, Cl118 2.32, Cl116 2.37, Cl117 2.41", "Cl115": "Hf73 2.50"}, "bader_charges_e": {"O72": -1.31, "Hf73": 2.7, "Hf114": 2.57, "Cl115": -0.71}, "gap_eV": {"r²SCAN+rVV10": 3.83, "HSE06-D3(BJ)": 4.67}, "dipole_e_Å": -0.66}]}, {"sort": "an attack at the I that anchors the inhibitor, with a ligand going to the face's Hf", "equation": "[I]* + HfCl₄ → Cl* + [I]HfCl₃*", "outcome": "DFT converged a saddle, which in the learned potential leads from the whole precursor to the products. On the way in between the inhibitors, the potential found no hump that lay above both its own top of the reaction and a level 1.1 eV under the gas.", "values": [{"quantity": "energy of the saddle, from the layer and the gas apart", "eV": {"r²SCAN+rVV10": -0.34, "HSE06-D3(BJ)": -0.48, "optB88-vdW": -0.35, "rev-vdW-DF2": -0.19, "ωB97M-V": -0.39}, "agreement": "The slab's 5 methods with dispersion agree on the sign, and span 0.29 eV, or 85% of r²SCAN+rVV10's value."}, {"quantity": "barrier, from the bound precursor to the saddle", "eV": {"r²SCAN+rVV10": 2.16, "HSE06-D3(BJ)": 2.24, "optB88-vdW": 1.99, "rev-vdW-DF2": 1.87, "ωB97M-V": 2.27}, "agreement": "The slab's 5 methods with dispersion span 0.40 eV, or 19% of r²SCAN+rVV10's value."}, {"quantity": "reaction energy with all the products on the surface, from the layer and the gas apart", "eV": {"r²SCAN+rVV10": -1.84, "HSE06-D3(BJ)": -2.08, "optB88-vdW": -1.73, "rev-vdW-DF2": -1.43, "ωB97M-V": -2.09}, "agreement": "The slab's 5 methods with dispersion agree on the sign, and span 0.66 eV, or 36% of r²SCAN+rVV10's value."}, {"quantity": "reaction energy with its last product in the gas, from the layer and the gas apart", "eV": {"r²SCAN+rVV10": 0.16, "HSE06-D3(BJ)": 0.25, "optB88-vdW": 0.16, "rev-vdW-DF2": 0.16, "ωB97M-V": 0.19}, "agreement": "The slab's 5 methods with dispersion agree on the sign, and span 0.09 eV, or 56% of r²SCAN+rVV10's value."}], "states": [{"state": "the reaction's top", "energy_eV": -0.34, "lengths_Å": {"Hf114–I113": 2.83, "Cl115–Hf55": 3.34, "Hf114–Cl115": 2.47, "I113–Hf55": 3.53}, "height_of_its_Hf_above_the_undisturbed_layer's_highest_heavy_atom_Å": 1.1, "bonded_neighbours_Å": {"Hf55": "O81 1.97, O70 2.08, O72 2.13, O103 2.16, O94 2.18, O97 2.24, I113 3.53", "I113": "Hf114 2.83, Hf55 3.53", "Hf114": "Cl116 2.32, Cl117 2.35, Cl118 2.37, Cl115 2.47, I113 2.83", "Cl115": "Hf114 2.47"}, "bader_charges_e": {"Hf55": 2.73, "I113": -0.59, "Hf114": 2.38, "Cl115": -0.71}, "gap_eV": {"r²SCAN+rVV10": 4.05, "HSE06-D3(BJ)": 4.9}, "dipole_e_Å": -0.43}, {"state": "the products on the surface", "energy_eV": -1.84, "lengths_Å": {"Hf114–I113": 2.8, "Cl115–Hf55": 2.61, "Hf114–Cl115": 2.69, "I113–Hf55": 5.04}, "height_of_its_Hf_above_the_undisturbed_layer's_highest_heavy_atom_Å": -1.6, "bonded_neighbours_Å": {"Hf55": "O81 2.00, O70 2.06, O72 2.14, O103 2.16, O94 2.21, O97 2.31, Cl115 2.61", "I113": "Hf114 2.80", "Hf114": "O78 2.14, Cl116 2.36, Cl117 2.40, Cl118 2.51, Cl115 2.69, I113 2.80", "Cl115": "Hf55 2.61, Hf114 2.69"}, "bader_charges_e": {"Hf55": 2.73, "I113": -0.58, "Hf114": 2.46, "Cl115": -0.72}, "gap_eV": {"r²SCAN+rVV10": 3.6, "HSE06-D3(BJ)": 4.4}, "dipole_e_Å": -0.23}, {"state": "the surface without what leaves", "energy_eV": 0.16, "lengths_Å": {"Cl115–Hf55": 2.54}, "bonded_neighbours_Å": {"Hf55": "O81 2.01, O70 2.12, O72 2.15, O103 2.17, O94 2.18, O97 2.28, Cl115 2.54", "Cl115": "Hf55 2.54"}, "bader_charges_e": {"Hf55": 2.73, "Cl115": -0.75}, "gap_eV": {"r²SCAN+rVV10": 4.4, "HSE06-D3(BJ)": 5.4}, "dipole_e_Å": 0.32}]}], "rates": {"celsius": [150, 250, 350], "gas_pressure_Pa": 10, "log10_collisions_with_a_site_per_second": [4.2, 4.1, 4.1], "the_whole_molecule": {"vibrations": "estimated", "entropy_of_adsorption_J_per_mol_K_at_250_C_and_1_bar": -196, "desorption": {"log10_prefactor_per_second_at_250_C": 18.1, "arrhenius_activation_energy_eV_at_250_C": {"r²SCAN+rVV10": 2.49, "rev-vdW-DF2": 2.06, "optB88-vdW": 2.33, "HSE06-D3(BJ)": 2.72, "ωB97M-V": 2.66}, "log10_rate_constant_per_second": {"r²SCAN+rVV10": [-11.6, -5.9, -2.1], "rev-vdW-DF2": [-6.4, -1.7, 1.5], "optB88-vdW": [-9.7, -4.3, -0.7], "HSE06-D3(BJ)": [-14.3, -8.0, -3.9], "ωB97M-V": [-13.6, -7.5, -3.4], "spread": [7.9, 6.3, 5.4]}}, "log10_share_of_sites_taken_if_it_did_not_react": {"r²SCAN+rVV10": [0.0, 0.0, 0.0], "rev-vdW-DF2": [0.0, 0.0, 0.0], "optB88-vdW": [0.0, 0.0, 0.0], "HSE06-D3(BJ)": [0.0, 0.0, 0.0], "ωB97M-V": [0.0, 0.0, 0.0], "spread": [0.0, 0.0, 0.0]}}, "reactions": [{"equation": "O–H* + HfCl₄ → O–HfCl₃* + HCl", "vibrations": "calculated and from the clean face and estimated", "over_its_transition_state_from_the_bound_molecule": {"log10_prefactor_per_second_at_250_C": 13.1, "arrhenius_activation_energy_eV_at_250_C": {"r²SCAN+rVV10": 1.52, "rev-vdW-DF2": 1.38, "optB88-vdW": 1.43, "HSE06-D3(BJ)": 1.53, "ωB97M-V": 1.66}, "log10_rate_constant_per_second": {"r²SCAN+rVV10": [-5.0, -1.5, 0.8], "rev-vdW-DF2": [-3.4, -0.2, 1.9], "optB88-vdW": [-3.9, -0.7, 1.5], "HSE06-D3(BJ)": [-5.1, -1.6, 0.7], "ωB97M-V": [-6.7, -2.9, -0.3], "spread": [3.3, 2.7, 2.2]}}, "log10_reverse_rate_constant_per_second": {"r²SCAN+rVV10": [4.4, 5.8, 6.7], "rev-vdW-DF2": [4.8, 6.1, 7.0], "optB88-vdW": [4.4, 5.8, 6.7], "HSE06-D3(BJ)": [3.5, 5.0, 6.1], "ωB97M-V": [3.3, 4.9, 6.0], "spread": [1.5, 1.2, 1.0]}, "desorption_of_its_by_product": {"log10_prefactor_per_second_at_250_C": 14.7, "arrhenius_activation_energy_eV_at_250_C": {"r²SCAN+rVV10": 0.53, "rev-vdW-DF2": 0.48, "optB88-vdW": 0.55, "HSE06-D3(BJ)": 0.55, "ωB97M-V": 0.47}, "log10_rate_constant_per_second": {"r²SCAN+rVV10": [8.3, 9.6, 10.4], "rev-vdW-DF2": [9.0, 10.1, 10.8], "optB88-vdW": [8.1, 9.4, 10.2], "HSE06-D3(BJ)": [8.1, 9.4, 10.2], "ωB97M-V": [9.1, 10.2, 10.9], "spread": [1.0, 0.8, 0.7]}}, "log10_chance_that_a_colliding_molecule_reacts_before_it_leaves": {"r²SCAN+rVV10": [0.0, 0.0, 0.0], "rev-vdW-DF2": [0.0, 0.0, -0.1], "optB88-vdW": [0.0, 0.0, 0.0], "HSE06-D3(BJ)": [0.0, 0.0, 0.0], "ωB97M-V": [0.0, 0.0, 0.0], "spread": [0.0, 0.0, 0.1]}, "log10_rate_per_site_per_second_if_it_were_the_only_reaction": {"r²SCAN+rVV10": [-5.0, -1.5, 0.8], "rev-vdW-DF2": [-3.4, -0.2, 1.9], "optB88-vdW": [-3.9, -0.7, 1.5], "HSE06-D3(BJ)": [-5.1, -1.6, 0.7], "ωB97M-V": [-6.7, -2.9, -0.3], "spread": [3.3, 2.7, 2.2]}}, {"equation": "HfCl₄ → HfCl₃* + Cl*", "note": "By r²SCAN+rVV10 at 150 °C its product mostly falls back, so its rate rests on the assumed further step, and would be higher if that is quicker.", "vibrations": "from the clean face and estimated", "over_its_transition_state_from_the_bound_molecule": {"log10_prefactor_per_second_at_250_C": 12.6, "log10_rate_constant_per_second": {"r²SCAN+rVV10": [-3.9, -0.8, 1.4], "rev-vdW-DF2": [-2.5, 0.4, 2.4], "optB88-vdW": [-2.9, 0.1, 2.1], "HSE06-D3(BJ)": [-4.3, -1.1, 1.1], "ωB97M-V": [-5.4, -1.9, 0.4], "spread": [2.9, 2.3, 2.0]}}, "log10_rate_per_site_per_second_if_it_were_the_only_reaction": {"r²SCAN+rVV10": [-14.3, -11.4, -9.5], "rev-vdW-DF2": [-13.0, -10.4, -8.6], "optB88-vdW": [-13.4, -10.7, -8.8], "HSE06-D3(BJ)": [-14.6, -11.6, -9.6], "ωB97M-V": [-15.8, -12.6, -10.4], "spread": [2.8, 2.2, 1.8]}}, {"equation": "[I]* + HfCl₄ → Cl* + [I]HfCl₃*, where the inhibitor's group is in square brackets", "note": "By r²SCAN+rVV10 at 350 °C its product mostly falls back, so its rate rests on the assumed further step, and would be higher if that is quicker.", "vibrations": "estimated", "over_its_transition_state_from_the_bound_molecule": {"log10_prefactor_per_second_at_250_C": 13.1, "log10_rate_constant_per_second": {"r²SCAN+rVV10": [-12.5, -7.6, -4.3], "rev-vdW-DF2": [-9.0, -4.8, -1.9], "optB88-vdW": [-10.5, -6.0, -2.9], "HSE06-D3(BJ)": [-13.4, -8.3, -4.9], "ωB97M-V": [-13.8, -8.7, -5.2], "spread": [4.8, 3.9, 3.3]}}, "log10_rate_per_site_per_second_if_it_were_the_only_reaction": {"r²SCAN+rVV10": [-12.5, -7.7, -5.3], "rev-vdW-DF2": [-9.1, -6.2, -5.1], "optB88-vdW": [-10.5, -6.3, -4.9], "HSE06-D3(BJ)": [-13.4, -8.3, -5.4], "ωB97M-V": [-13.8, -8.7, -5.3], "spread": [4.7, 2.5, 0.5]}}]}}, "run_times": ["annealing of the layer with the learned potential PET-MAD and D3(BJ), 2 runs (113 to 121 atoms): 341 to 445 s each on 16 vCPUs (AMD EPYC).", "search for the precursor's poses on the layer with the learned potential PET-MAD and D3(BJ), 2 runs (118 to 126 atoms): 597 to 612 s each on 16 vCPUs (AMD EPYC).", "search for the precursor's reaction in the layer with the learned potential PET-MAD and D3(BJ), 6 runs (118 to 126 atoms): 1,910 to 2,974 s each on 16 vCPUs (AMD EPYC).", "r²SCAN+rVV10 relaxation of a molecule in the DFT code, with the learned potential PET-MAD choosing the steps, 4 runs (2 to 5 atoms): 15 to 21 s each on 8 vCPUs (AMD EPYC).", "r²SCAN+rVV10 single point of a molecule in the DFT code, with a search for lower electronic states, 4 runs (2 to 5 atoms): 16 to 40 s each on 8 vCPUs (AMD EPYC).", "r²SCAN+rVV10 relaxation, with the learned potential PET-MAD choosing the steps, 25 runs (113 to 126 atoms): 28 to 333 s each on 16 vCPUs (AMD EPYC, Intel Xeon).", "anneals by molecular dynamics, and relaxations with a learned potential, and not DFT, 10 runs (118 to 126 atoms): 119 to 223 s each on one shared H100.", "r²SCAN+rVV10 single point, with a search for lower electronic states, 21 runs (113 to 126 atoms): 103 to 457 s each on 16 vCPUs (AMD EPYC, Intel Xeon).", "r²SCAN+rVV10 search for a saddle in the DFT code, with the learned potential PET-MAD choosing the steps, 6 runs (118 to 126 atoms): 67 to 1,630 s each on 16 vCPUs (AMD EPYC, Intel Xeon).", "r²SCAN+rVV10 held relaxation, with the learned potential PET-MAD choosing the steps (126 atoms): 48 s on 16 vCPUs (AMD EPYC).", "rev-vdW-DF2 single point, with a search for lower electronic states, 3 runs (113 to 121 atoms): 54 to 58 s each on 16 vCPUs (AMD EPYC).", "optB88-vdW single point, with a search for lower electronic states, 3 runs (113 to 121 atoms): 58 to 155 s each on 16 vCPUs (AMD EPYC, Intel Xeon).", "HSE06-D3(BJ) single point, with a search for lower electronic states, 3 runs (113 to 121 atoms): 589 to 1,740 s each on 16 vCPUs (AMD EPYC, Intel Xeon).", "ωB97M-V single point, with a search for lower electronic states, 3 runs (113 to 121 atoms): 1,276 to 4,553 s each on 16 vCPUs (AMD EPYC, Intel Xeon).", "rev-vdW-DF2 single point of a molecule in the DFT code, with a search for lower electronic states, 4 runs (2 to 5 atoms): 15 to 36 s each on 8 vCPUs (AMD EPYC, Intel Xeon).", "optB88-vdW single point of a molecule in the DFT code, with a search for lower electronic states, 4 runs (2 to 5 atoms): 11 to 36 s each on 8 vCPUs (AMD EPYC, Intel Xeon).", "HSE06-D3(BJ) single point of a molecule in the DFT code, with a search for lower electronic states, 4 runs (2 to 5 atoms): 14 to 67 s each on 8 vCPUs (AMD EPYC, Intel Xeon).", "ωB97M-V single point of a molecule in the DFT code, with a search for lower electronic states, 4 runs (2 to 5 atoms): 35 to 128 s each on 8 vCPUs (AMD EPYC, Intel Xeon).", "rev-vdW-DF2 single points on 9 structures in the DFT code, with a search for lower electronic states, 2 runs (118 to 126 atoms): 652 to 1,114 s each on 16 vCPUs (AMD EPYC, Intel Xeon).", "optB88-vdW single points on 9 structures in the DFT code, with a search for lower electronic states, 2 runs (118 to 126 atoms): 599 to 1,416 s each on 16 vCPUs (AMD EPYC, Intel Xeon).", "HSE06-D3(BJ) single points on 9 structures in the DFT code, with a search for lower electronic states, 2 runs (118 to 126 atoms): 5,039 to 12,106 s each on 16 vCPUs (AMD EPYC, Intel Xeon).", "ωB97M-V single points on 9 structures in the DFT code, with a search for lower electronic states, 2 runs (118 to 126 atoms): 13,955 to 36,101 s each on 16 vCPUs (AMD EPYC, Intel Xeon).", "r²SCAN+rVV10 force constants by finite differences in the DFT code, 2 runs (113 to 118 atoms): 712 to 744 s each on 16 vCPUs (AMD EPYC, Intel Xeon).", "r²SCAN+rVV10 force constants by finite differences in the DFT code (5 atoms): 127 s on 8 vCPUs (AMD EPYC)."]}